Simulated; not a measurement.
{"formula": "Ti4V2O9", "space_group": "Cc", "property": "a calculation that gave no result", "of": {"calculation": "a slab", "settings": {"faces": 3, "most_electrons": 3000, "hybrid_electrons": 1200, "states": true, "thickness": 12, "hybrid": true}, "face": "(1 1 0)", "cut": "2 of 2"}, "method": {"name": "a slab, for the crystal as relaxed in r²SCAN+U (U = 1.4 eV on Ti and 1 eV on V)", "program": "dft"}, "notes": ["The remaining notes are on the crystal's structure and ground state.", "In our tests on oxides, the gap in r²SCAN with a U missed measured ones by 0.5 eV on average, and was about as often too wide as too narrow.", "r²SCAN+U can choose the wrong magnetic order, or give one to a crystal that really has none.", "With a U, an order of the d orbitals can distort a crystal far more than it really does."], "caution": "Some of these results are doubtful; see the notes after them.", "structure": {"cell": {"a": 8.812, "b": 5.121, "c": 14.045, "beta": 90.64}, "sites": [["Ti", "4a", 0, 0.0002, 0], ["Ti", "4a", 0.0005, 0.0136, 0.295], ["Ti", "4a", 0.3325, 0.0097, 0.134], ["Ti", "4a", 0.3393, 0.0008, 0.8361], ["V", "4a", 0.1687, 0.4951, 0.4676], ["V", "4a", 0.171, 0.4874, 0.661], ["O", "4a", 0.0123, 0.3241, 0.5641], ["O", "4a", 0.1495, 0.1365, 0.398], ["O", "4a", 0.1665, 0.1844, 0.0653], ["O", "4a", 0.1782, 0.1336, 0.737], ["O", "4a", 0.334, 0.3411, 0.5632], ["O", "4a", 0.3437, 0.3186, 0.2356], ["O", "4a", 0.3567, 0.3516, 0.8992], ["O", "4a", 0.4841, 0.1583, 0.7313], ["O", "4a", 0.4973, 0.1987, 0.3964]], "relaxed_in": "r²SCAN+U (U = 1.4 eV on Ti and 1 eV on V)", "starting_structure": "a calculated one from the Alexandria database"}, "ground_state": {"method": "r²SCAN+U", "program": "dft", "energy_above_hull_meV_per_atom": 9, "magnetic_order": "antiferromagnetic"}, "notes_on_the_results": {"notes": ["Those differ slightly, which adds to the error of any difference between the runs, and can by itself fail a check.", "The slab of (1 1 0) gave no values. A run needed more time or memory than it was given.", "The remaining notes are on the crystal's structure and ground state.", "The crystal's relaxation began in space group P-3c1 with 30 atoms in the primitive cell, and didn't keep that symmetry."]}, "run_times": {"this_calculation": ["The learned potential PET-OMat, first guess at the structure, which DFT may not use (60 atoms): 11 s on 4 vCPUs (Intel Xeon).", "The learned potential PET-OMat, screening and relaxations of candidate slabs, 7 runs: from 14 s (at most 96 atoms) to 20 min (at most 200 atoms, 12 faces) on 16 vCPUs (AMD EPYC), summing to 31 min.", "r²SCAN+U single point, 8 runs (spin-polarised): from 94 s (60 atoms, 48 k-points) to 26 min (120 atoms, 24 k-points, cell with vacuum) on 16 vCPUs, summing to 55 min.", "r²SCAN+U single point, 6 runs (spin-polarised): from 12 min (60 atoms, 360 k-points) to 5.9 h (300 atoms, 24 k-points, cell with vacuum) on 32 vCPUs, summing to 8.3 h.", "r²SCAN+U relaxation in a fixed cell, 4 runs (60 atoms, spin-polarised): from 6.7 min (48 k-points, 7 steps) to 17 min (72 k-points, 7 steps) on 16 vCPUs (AMD EPYC), summing to 45 min.", "r²SCAN+U relaxation in a fixed cell, 3 runs (spin-polarised): from 18 min (60 atoms, 385 k-points, 8 steps) to 44 min (120 atoms, 40 k-points, cell with vacuum, 8 steps) on 32 vCPUs, summing to 1.7 h.", "r²SCAN+U single point with band energies (120 atoms, 77 k-points, bands at 29 k-points, spin-polarised, cell with vacuum): 19 min on 32 vCPUs (AMD EPYC).", "r²SCAN+U single point with band energies, 2 runs (60 atoms, bands at 1 k-point, spin-polarised): 42 s (18 k-points) and 66 s (30 k-points) on 16 vCPUs (AMD EPYC).", "HSE06 single point with band energies (60 atoms, 12 k-points, bands at 6 k-points, spin-polarised): 4.1 min on 32 vCPUs (AMD EPYC).", "HSE06 single point, unfinished (60 atoms, 12 k-points, spin-polarised, cell with vacuum): 20 h on 16 vCPUs (AMD EPYC).", "r²SCAN+U single point, unfinished, 2 runs (spin-polarised, cell with vacuum): 65 min (300 atoms, 6 k-points) and 99 min (180 atoms, 44 k-points) on 32 vCPUs.", "r²SCAN+U single point, with its SCF unconverged (180 atoms, 12 k-points, spin-polarised, cell with vacuum): 77 min on 32 vCPUs (Intel Xeon).", "r²SCAN+U single point, out of memory, 2 runs (180 atoms, spin-polarised, cell with vacuum): 40 s (44 k-points) and 77 s (12 k-points) on 32 vCPUs (AMD EPYC).", "r²SCAN+U single point (180 atoms, 12 k-points, spin-polarised, cell with vacuum): 47 min on 32 vCPUs (AMD EPYC).", "Together these used 841 vCPU-hours."]}}